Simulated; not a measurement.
{"formula": "Na3Ce3ThS8", "space_group": "R-3m", "property": "refractive index and optical absorption", "method": {"name": "r²SCAN+rVV10 by independent particles, moved to HSE06's gap, without excitons, local fields, phonons or spin–orbit coupling", "program": "dft", "known_error": "We have no test on magnets, and in our tests on 54 other crystals with direct gaps over 1.2 eV, it missed the refractive index measured below the gap by 3% on average."}, "notes": ["Spin–orbit coupling, which is left out, splits a partly filled f shell, and may change the gap and this spectrum markedly.", "The onsets share the error of HSE06's gap. We have no test on such magnets, and in our tests on 44 magnetic insulators of 3d metals HSE06 missed the measured gap by 0.7 eV on average.", "The remaining notes are on the crystal's structure and ground state.", "r²SCAN leaves the 4f electron of trivalent Ce at the Fermi level, which can make an insulator a metal. A partly filled 4f shell has several states in r²SCAN, and a calculation can end in one that is up to 0.1 eV per atom above the lowest.", "r²SCAN+rVV10 can choose the wrong magnetic order, or give one to a crystal that really has none."], "caution": "Some of these results are doubtful; see the notes after them.", "values": {"refractive_index_at_long_wavelengths": 2.08, "electronic_permittivity": 4.31, "refractive_index_at_589_nm": 2.14, "refractive_index_at_589_nm_by_polarisation": {"across c": 2.19, "along c": 2.03}, "birefringence_at_long_wavelengths": 0.141, "birefringence_at_589_nm": 0.16, "abbe_number": 23, "onset_of_direct_absorption_at_1_per_μm_eV": 3.06, "onset_above_band_gap_eV": 0.04, "onset_of_direct_absorption_at_10_per_μm_eV": 5.3, "direct_absorption_at_589_nm_per_μm": 0, "efficiency_of_an_ideal_solar_cell_0.5_μm_thick_by_direct_absorption_percent": 3.4}, "structure": {"cell": {"a": 8.36, "c": 19.465}, "sites": [["Na", "9d", 0.5, 0, 0.5], ["Ce", "9e", 0.5, 0, 0], ["Th", "3a", 0, 0, 0], ["S", "6c", 0, 0, 0.2546], ["S", "18h", 0.162, 0.838, 0.0769]], "relaxed_in": "r²SCAN+rVV10", "starting_structure": "a calculated one from the Alexandria database"}, "ground_state": {"method": "r²SCAN+rVV10", "program": "dft", "energy_above_hull_meV_per_atom": 43, "magnetic_order": "ferrimagnetic", "kind_of_order_is_decided_in_this_method": false}, "notes_on_the_results": {"notes": ["Every transition is moved up by 2.11 eV, which makes the least direct gap 3.03 eV, as in HSE06. That is also its band gap, to within 0.02 eV.", "The transition across r²SCAN+rVV10's least direct gap, at Γ, is weak: its Kane energy 2|p|²/m is 0.02 eV, as a mean over polarisations (0.03 across c and 0.00 along c). The first transition at that point whose mean Kane energy is 1 eV or more lies 2.30 eV higher.", "Some polarisation reaches 1 per μm at 3.05 eV, and at 3.56 eV all of them do, a spread of 0.51 eV. By axis, it is first reached at 3.05 eV across c and 3.56 eV along c.", "Up to 10 eV, the mean ε₂, smoothed by 0.1 eV, has peaks of 0.30 at 3.7 eV, 6.8 at 6.2 eV, 7.5 at 8.8 eV and 7.2 at 9.5 eV.", "Sunlight (AM1.5G) offers 1.8 mA/cm² above the band gap of 3.02 eV, of which a film 500 nm thick on a mirror, with no reflection at its front, absorbs 1.4. With only the radiative loss of a perfect absorber with that gap, a film's efficiency would be 3.4%. That is as uncertain as the absorption near the edge.", "The shift exceeds the gap that it corrects, so the strength of the absorption near the edge is uncertain. Where that absorption is strong, the index is uncertain too, even at long wavelengths. In a magnet one shift for all transitions is crude, and those within an ion's own shell, which colour many such crystals, are missing. r²SCAN+rVV10 misplaces the f levels of Ce, so the transitions from or to them are unreliable.", "The order of its spins splits polarisations that the given structure makes alike, so the spread of the onsets is unsure, and the birefringence may owe something to that order.", "The remaining notes are on the crystal's structure and ground state.", "The magnetic order is undecided, since the lowest states are too close to rank with confidence.", "The magnetic order is in doubt, since the runs that ranked the orders may have filled the orbitals differently.", "Beside the open 4f shell of trivalent Ce, the gap in r²SCAN+rVV10 usually opens at the 4f levels, and one of this size was typically a third of HSE06's in our tests."]}, "run_times": {"this_property": ["HSE06 single point with band energies (15 atoms, 3×3×3 k-mesh, bands at 8 k-points, spin-polarised): 11 min on 16 vCPUs (Intel Xeon).", "r²SCAN+rVV10 single point with independent-particle optics, 2 runs (15 atoms, 128 k-points, spin-polarised): 3.4 min (1 k-point for the optics, 71 empty bands) and 40 min (119 empty bands, k·p interpolation between the k-points) on 16 vCPUs (Intel Xeon).", "Together these used 14 vCPU-hours."]}}